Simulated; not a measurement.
{"formula": "Na2ZnSn3", "space_group": "Cm", "property": "relaxed structure and formation energy", "method": {"name": "r²SCAN", "program": "dft", "known_error": "On alloys and other crystals with few anions or none in our tests, it missed measured formation enthalpies by 0.05 eV per atom and volumes by 1.5% on average. Its competing phases and elements may have used any of our builds. Put on one zero, their energies agreed within 0.13 meV per atom in nine of ten, but about one magnetic run in fifty ended in another state."}, "notes": ["A learned potential took the relaxation's first steps, and DFT finished it. No distortion of lower symmetry was looked for, except any that an order of spins or orbitals brings, so the crystal may be unstable against one.", "The values with spin–orbit coupling rest on a further run, with no atom moved. All the others leave it out.", "The hull is built from a list of measured and predicted phases of these elements, in the same method. Most of those were relaxed by a learned potential and then loosely by DFT, which in a few left the potential's cell as it was.", "The states at the Fermi level are averaged over about 0.1 eV.", "A label such as Na1 counts that element's sites, in the structure's order.", "The formation energy is relative to bcc Na, hcp Zn and grey Sn.", "Our list of phases has no other structure of this formula, so none was compared.", "r²SCAN puts grey tin, the reference for Sn, about 0.1 eV per atom too far below white tin, the metal (against the real difference in Mehl et al., arXiv:2010.07168). So a metal's formation energy can be about 0.1 eV too high for each Sn atom, as our fit to measured intermetallics also finds, with a wide scatter. That changes its energy above the hull only where elemental Sn is a competing phase."], "structure": {"cell": {"a": 11.189, "b": 4.899, "c": 7.917, "beta": 133.73}, "sites": [["Na", "2a", 0, 0, 0], ["Na", "2a", 0.1261, 0, 0.6371], ["Zn", "2a", 0.3884, 0, 0.2251], ["Sn", "2a", 0.4052, 0, 0.5879], ["Sn", "2a", 0.6998, 0, 0.4047], ["Sn", "2a", 0.7329, 0, 0.0604]], "relaxed_in": "r²SCAN", "before_relaxation": {"source": "a calculated one from the Alexandria database", "space_group": "Cm", "cell": {"a": 11.249, "b": 4.961, "c": 7.915, "beta": 133.16}, "sites": [["Na", "2a", 0, 0, 0], ["Na", "2a", 0.1271, 0, 0.6381], ["Zn", "2a", 0.3861, 0, 0.2178], ["Sn", "2a", 0.4045, 0, 0.5875], ["Sn", "2a", 0.7004, 0, 0.408], ["Sn", "2a", 0.7337, 0, 0.0592]]}}, "values": {"formation_energy_eV_per_atom": -0.178, "energy_above_hull_meV_per_atom": 25, "cohesive_energy_eV_per_atom": 2.41, "band_gap_eV": 0.0, "states_at_fermi_level_per_eV_per_atom": 0.2, "unenhanced_sommerfeld_coefficient_mJ_per_K2_per_mol_of_atoms": 0.47, "density_g_per_cm3": 4.95, "volume_Å3_per_atom": 26.13, "magnetic_order": "none", "formation_energy_with_spin_orbit_eV_per_atom": -0.178, "band_gap_with_spin_orbit_eV": 0.0, "states_at_fermi_level_with_spin_orbit_per_eV_per_atom": 0.2, "dimensions_of_bonding": 3, "is_polar": true, "nearest_neighbours_Å": {"Zn–Sn": 2.7, "Na–Sn": 3.31}, "neighbours": {"Na1": "9 Sn at 3.34 to 3.61 Å, 3 Zn (1 at 3.37 and 2 at 3.72 Å) and 3 Na (2 at 3.89 and 1 at 3.98 Å)", "Na2": "9 Sn at 3.31 to 3.74 Å, 3 Zn (1 at 3.38 and 2 at 3.42 Å) and 3 Na (2 at 3.89 and 1 at 3.98 Å)", "Zn": "4 Sn (1 at 2.70, 1 at 2.75 and 2 at 2.76 Å) and 6 Na at 3.37 to 3.72 Å", "Sn1": "1 Zn at 2.75 Å, 3 Sn (1 at 2.91 and 2 at 2.96 Å) and 6 Na at 3.31 to 3.61 Å", "Sn2": "1 Zn at 2.70 Å, 3 Sn (2 at 2.96 and 1 at 2.99 Å) and 6 Na at 3.37 to 3.74 Å", "Sn3": "2 Zn at 2.76 Å, 2 Sn at 2.91 and 2.99 Å and 6 Na at 3.34 to 3.62 Å"}, "lowest_mixture_of_other_formulas": [{"formula": "Na7Sn12", "space_group": "P-1", "share_of_atoms": 0.682, "formation_energy_eV_per_atom": -0.22, "structure_is_from": "the Materials Project"}, {"formula": "NaZn13", "space_group": "Fm-3c", "share_of_atoms": 0.179, "formation_energy_eV_per_atom": -0.091, "structure_is_from": "the Materials Project"}, {"formula": "NaSn", "space_group": "I4_1/acd", "share_of_atoms": 0.139, "formation_energy_eV_per_atom": -0.263, "structure_is_from": "the Materials Project"}], "energy_above_that_mixture_meV_per_atom": 25}, "notes_on_the_results": {"notes": ["The relaxed crystal is itself among the listed phases, one from Alexandria.", "No moments survive from a start with parallel spins.", "Its electrons could fill whole bands, but these overlap the next by at least 0.80 eV."]}, "run_times": {"relaxation_and_ground_state": ["The learned potential PET-MAD, first guess at the structure, which DFT may not use (6 atoms): 16 s on 4 vCPUs (AMD EPYC).", "r²SCAN single point, 4 runs (6 atoms): from 13 s (60 k-points, spin-polarised) to 45 s (576 k-points) on 4 vCPUs (Intel Xeon), summing to 1.8 min.", "r²SCAN relaxation (6 atoms, 256 k-points, 6 steps): 8 s on 16 vCPUs (AMD EPYC).", "r²SCAN single point with band energies (6 atoms, 288 k-points, bands at 368 k-points): 8 s on 16 vCPUs (AMD EPYC).", "r²SCAN single point with density of states (6 atoms, 144 k-points, 1,152-point k-mesh for the density of states): 8 s on 16 vCPUs (Intel Xeon).", "r²SCAN+SOC single point with density of states (6 atoms, 144 k-points, 1,152-point k-mesh for the density of states): 38 s on 16 vCPUs (Intel Xeon).", "Together these used 25 vCPU-minutes."]}}